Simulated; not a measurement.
{"formula": "Sr6Ti3MoO14", "space_group": "Pmm2", "property": "magnetic moments under pressure", "method": {"name": "r²SCAN+U (U = 1.4 eV on Ti and 2.7 eV on Mo), from cells of slightly less and more volume with the shape and atoms relaxed, at 0 K", "program": "dft", "known_error": "In our tests of r²SCAN on three strongly magnetic metals, the net moment's fall with pressure was within 12% of the measured one in two of them, but three times too small in YFe₂, and in 29 crystals whose d ln m/d ln V was 1 or more, another meta-GGA found no magnetic order in half, and typically differed by a factor of two in the rest."}, "notes": ["The remaining notes are on the crystal's structure and ground state.", "r²SCAN+U can choose the wrong magnetic order, or give one to a crystal that really has none.", "With a U, an order of the d orbitals can distort a crystal far more than it really does."], "caution": "The crystal's structure or ground state is in some doubt; see the notes after the results.", "values": {"log_moment_slope_with_log_volume": 0.63, "hydrostatic_bulk_modulus_GPa": 154}, "structure": {"cell": {"a": 3.903, "b": 3.94, "c": 20.499}, "sites": [["Sr", "1a", 0, 0, 0], ["Sr", "1a", 0, 0, 0.1816], ["Sr", "1a", 0, 0, 0.3758], ["Sr", "1d", 0.5, 0.5, 0.5049], ["Sr", "1d", 0.5, 0.5, 0.6875], ["Sr", "1d", 0.5, 0.5, 0.8701], ["Ti", "1a", 0, 0, 0.5909], ["Ti", "1a", 0, 0, 0.7842], ["Ti", "1d", 0.5, 0.5, 0.0865], ["Mo", "1d", 0.5, 0.5, 0.284], ["O", "1a", 0, 0, 0.4958], ["O", "1a", 0, 0, 0.6877], ["O", "1a", 0, 0, 0.8795], ["O", "1b", 0, 0.5, 0.0881], ["O", "1b", 0, 0.5, 0.2834], ["O", "1b", 0, 0.5, 0.5924], ["O", "1b", 0, 0.5, 0.7829], ["O", "1c", 0.5, 0, 0.0876], ["O", "1c", 0.5, 0, 0.2834], ["O", "1c", 0.5, 0, 0.5924], ["O", "1c", 0.5, 0, 0.783], ["O", "1d", 0.5, 0.5, 0.1825], ["O", "1d", 0.5, 0.5, 0.3857], ["O", "1d", 0.5, 0.5, 0.9912]], "relaxed_in": "r²SCAN+U (U = 1.4 eV on Ti and 2.7 eV on Mo)", "starting_structure": "a guess, made by putting other elements into another crystal's structure, and relaxing or resizing it with learned potentials"}, "ground_state": {"method": "r²SCAN+U", "program": "dft", "energy_above_hull_meV_per_atom": 7, "magnetic_order": "antiferromagnetic", "kind_of_order_is_decided_in_this_method": false}, "notes_on_the_results": {"notes": ["With 2% less and more volume (steps of 0.02 in ln V), and the shape and atoms relaxed, in the same magnetic order, the pressure changes by +3.23 and −2.93 GPa, which is a bulk modulus of 154 GPa. Each 1% of volume changes a by 0.31%, b by 0.34% and c by 0.36%.", "The integral of the spin density's size, which is 0.08 μB per atom, changes by −1.28% when squeezed and by +1.26% when stretched, so d ln m/d ln V is 0.63.", "The remaining notes are on the crystal's structure and ground state.", "The crystal's structure is within 0.1 Å of space group P4mm.", "The crystal's relaxation began in space group P4mm with 24 atoms in the primitive cell, and didn't keep that symmetry.", "The magnetic order is undecided, since the states that were compared may fill their orbitals differently.", "The ground state's Fermi level lies about 1.2 eV above a gap of about 0.8 eV, with 4 electrons between them for every 48 atoms.", "The crystal comes out as a metal with its U, which suits insulators: a U favours moments, and an order of charges or orbitals that would open a gap can be missed."]}, "run_times": {"this_property": ["r²SCAN+U relaxation in a fixed cell, 6 runs (48 atoms, 160 k-points, spin-polarised): from 7.0 min (4 steps) to 9.4 min (5 steps) on 16 vCPUs (AMD EPYC), summing to 49 min."]}}